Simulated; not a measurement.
{"formula": "Sc2MgCrC", "space_group": "P4/mmm", "property": "electric field gradients and quadrupole couplings", "method": {"name": "r²SCAN", "program": "dft", "known_error": "In our tests on 74 crystals, none a known magnet or with a U, 83 quadrupole couplings lay typically 10% from the measured ones, but small ones can be far off, and in four salts with nearly degenerate d orbitals Fe's Mössbauer splittings were mostly 1.6 to 3 times too large."}, "notes": ["The gradients are for atoms at rest. Vzz is the tensor's principal value of largest size. A coupling is the size of eQVzz/h, for the isotope's tabulated quadrupole moment Q (Stone, IAEA, INDC(NDS)-0833, 2021).", "The gradients are those of the magnetic state, whose order, uneven filling of the orbitals or slight distortion can give a site a gradient or an asymmetry that the structure's symmetry forbids. Where it makes a site's atoms differ, the largest is given. An NQR line leaves out the hyperfine field of that order, which would split it.", "The remaining notes are on the crystal's structure and ground state.", "r²SCAN puts the magnetic metals Cr, Fe and Co too low in energy beside many of their compounds, so one that has been made can seem unstable, most of all where that element is among its competing phases.", "r²SCAN can give a metal moments that are too large, or that the real one lacks, and can choose the wrong order."], "caution": "Some of these results are doubtful; see the notes after them.", "values": {"sites": {"Sc": {"Vzz_1e21_V_per_m2": -6.7, "asymmetry": 0.24, "Vzz_axis": "at right angles to c (towards a neighbouring C)", "isotope": "45Sc", "quadrupole_coupling_size_MHz": 35.7, "highest_NQR_line_MHz": 7.6}, "Mg": {"Vzz_1e21_V_per_m2": -0.27, "asymmetry": 0.0, "isotope": "25Mg", "quadrupole_coupling_size_MHz": 1.28, "highest_NQR_line_MHz": 0.384}, "Cr": {"Vzz_1e21_V_per_m2": -12.2, "asymmetry": 0.0, "isotope": "53Cr", "quadrupole_coupling_size_MHz": 44.1, "highest_NQR_line_MHz": 22.0}, "C": {"Vzz_1e21_V_per_m2": -2.26, "asymmetry": 0.0}}}, "structure": {"cell": {"a": 4.674, "c": 3.931}, "sites": [["Sc", "2e", 0, 0.5, 0.5], ["Mg", "1a", 0, 0, 0], ["Cr", "1c", 0.5, 0.5, 0], ["C", "1d", 0.5, 0.5, 0.5]], "relaxed_in": "r²SCAN", "starting_structure": "a calculated one from the Alexandria database"}, "ground_state": {"method": "r²SCAN", "program": "dft", "energy_above_hull_meV_per_atom": 91, "magnetic_order": "ferromagnetic"}, "notes_on_the_results": {"notes": ["At Mg, Cr and C, a coarser mesh of k-points may change the gradient by up to a quarter, or by 0.04 × 10²¹ V/m² where it is small."]}, "run_times": {"this_property": ["r²SCAN single point with electric field gradients (5 atoms, 4,536 k-points, spin-polarised): 30 s on 16 vCPUs (Intel Xeon).", "r²SCAN single point with electric field gradients (5 atoms, 2,178 k-points, spin-polarised): 67 s on 4 vCPUs (Intel Xeon).", "Together these used 12 vCPU-minutes."]}}